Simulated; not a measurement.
{"formula": "Al2(SeO4)3", "space_group": "R-3", "property": "phonon spectrum", "method": {"name": "harmonic phonons by finite displacements in r²SCAN", "program": "The DFT code for the forces and phonopy 4.13 for the interpolation, with our own scripts for the force constants and sums", "known_error": "In our tests of r²SCAN on insulators without moments, the highest optical frequency at Γ, without any longitudinal shift, was typically 1.3% from the measured one (91 crystals) and the entropy at 298 K 1.2% (62), with nine in ten within about 6 and 4%, but one soft polar mode was 30% too low."}, "notes": ["The force constants are from frozen waves at 4 distinct wavevectors, on a superlattice that is at least 16 Å across.", "The LO–TO splitting is from Born charges and ε∞ found by perturbation theory with r²SCAN.", "The optical frequencies at Γ are without the shift of the longitudinal modes.", "The sums over the modes are given whether or not the crystal survives to each temperature, and leave out anharmonicity and thermal expansion.", "An instability between the calculated wavevectors could be missed, as could a weak one to a uniform strain.", "The Debye temperature is that of a Debye spectrum with the same mean frequency, and can lie far from the usual one, which rests on the sound waves.", "The dispersion's lines are in the reciprocal axes of the conventional cell, and run from Γ up to the wave that doubles the primitive cell. A point with * is interpolated, which is least sure for the lowest branches, and can make a real mode imaginary. At ζ = 0 the longitudinal modes have their shift for that direction. Only the lowest and the highest modes are listed, and … stands for the rest.", "Wavevectors q are in the reciprocal axes of the conventional cell.", "The remaining notes are on the crystal's structure and ground state.", "The gap in r²SCAN is typically 20 to 30% too narrow, by our tests."], "caution": "The crystal's structure or ground state is in some doubt; see the notes after the results.", "values": {"has_imaginary_modes": false, "highest_frequency_cm-1": 1046, "optical_frequencies_at_gamma_cm-1": [78, 78, 107, 107, 110, 126, 126, 139, 147, 159, 159, 159, 160, 160, 166, 178, 178, 196, 202, 202, 205, 205, 211, 228, 230, 230, 244, 247, 247, 254, 254, 266, 291, 300, 300, 312, 317, 318, 318, 320, 320, 326, 330, 336, 336, 360, 360, 363, 374, 374, 396, 396, 403, 409, 410, 410, 415, 415, 426, 435, 437, 437, 468, 474, 474, 487, 498, 498, 501, 502, 523, 523, 545, 545, 558, 867, 867, 867, 867, 892, 898, 901, 901, 904, 904, 924, 924, 926, 926, 945, 950, 950, 952, 952, 955, 958, 991, 1024, 1035], "highest_longitudinal_frequency_at_gamma_cm-1": 1046, "frequencies_at_zone_boundary_cm-1": {"q = (1/2, 0, 1/2)": [55, 70, 74, 83, 84, 88, 102, 106, 114, 114, 132, 133, 143, 143, 159, 166, 172, 172, 175, 181, 190, 194, 200, 207, 220, 225, 231, 232, 233, 244, 245, 247, 253, 257, 278, 280, 300, 302, 311, 313, 319, 323, 328, 329, 334, 336, 341, 344, 352, 354, 356, 365, 378, 384, 393, 398, 400, 414, 421, 423, 429, 435, 435, 442, 451, 452, 476, 482, 486, 486, 503, 515, 527, 530, 536, 538, 548, 563, 868, 870, 880, 881, 887, 889, 895, 895, 908, 912, 917, 929, 935, 936, 947, 950, 951, 951, 956, 958, 994, 1001, 1031, 1031], "q = (0, 0, 3/2)": [61, 61, 65, 81, 81, 102, 102, 108, 109, 109, 138, 139, 139, 146, 160, 162, 172, 172, 180, 188, 188, 188, 188, 209, 216, 216, 225, 234, 234, 247, 247, 250, 250, 258, 279, 283, 310, 310, 310, 311, 311, 315, 328, 328, 341, 346, 346, 352, 352, 358, 358, 359, 361, 401, 401, 406, 406, 406, 418, 418, 422, 422, 424, 432, 435, 462, 489, 489, 493, 493, 503, 507, 531, 531, 542, 542, 550, 555, 871, 871, 872, 872, 894, 894, 897, 899, 899, 925, 925, 928, 928, 933, 947, 949, 949, 950, 952, 952, 994, 1005, 1017, 1046], "q = (0, 1/2, 1)": [65, 70, 77, 84, 87, 99, 101, 113, 114, 122, 122, 130, 135, 137, 142, 150, 158, 159, 171, 174, 185, 205, 214, 220, 220, 228, 232, 235, 242, 248, 250, 254, 257, 257, 275, 283, 296, 304, 309, 315, 317, 319, 325, 328, 329, 331, 339, 341, 353, 355, 357, 366, 373, 385, 393, 397, 402, 407, 415, 418, 431, 434, 442, 446, 467, 470, 476, 479, 480, 494, 499, 506, 509, 516, 535, 542, 562, 568, 866, 867, 878, 880, 895, 895, 900, 902, 908, 908, 914, 926, 930, 936, 945, 948, 948, 953, 958, 960, 993, 999, 1026, 1038]}, "dispersion_cm-1": {"(ζ, 0, 0)": {"ζ = 0": [0, 0, 0, 78, 78, 107, 107, 110, 126, 126, 139, 147, 159, 159, 159, 160, 162, 166, 178, 178, 196, "…", 958, 991, 1011, 1024, 1035], "ζ = 3/4*": [51, 61, 69, 77, 88, 94, 104, 109, 110, 127, 134, 138, 141, 149, 152, "…", 957, 993, 1001, 1022, 1041], "ζ = 3/2": [65, 70, 77, 84, 87, 99, 101, 113, 114, 122, 122, 130, 135, 137, 142, "…", 960, 993, 999, 1026, 1038]}, "(ζ, ζ, 0)": {"ζ = 0": [0, 0, 0, 78, 78, 107, 107, 110, 126, 126, 139, 147, 159, 159, 159, 160, 162, 166, 178, 178, 196, "…", 958, 991, 1011, 1024, 1035], "ζ = 1/3*": [60, 68, 75, 82, 85, 95, 99, 107, 117, 118, 128, 134, 136, 141, 150, "…", 961, 993, 999, 1028, 1035], "ζ = 1/2": [65, 70, 77, 84, 87, 99, 101, 113, 114, 122, 122, 130, 135, 137, 142, "…", 960, 993, 999, 1026, 1038]}, "(0, 0, ζ)": {"ζ = 0": [0, 0, 0, 78, 78, 107, 107, 111, 126, 126, 139, 148, 159, 159, 159, 160, 160, 166, 178, 178, 196, 202, 202, 205, 205, "…", 955, 989, 999, 1024, 1046], "ζ = 3/4*": [39, 39, 50, 78, 78, 97, 102, 102, 128, 128, 140, 140, 144, 146, 163, 165, 168, 168, 180, 180, 190, 197, 197, "…", 953, 991, 1002, 1021, 1046], "ζ = 3/2": [61, 61, 65, 81, 81, 102, 102, 108, 109, 109, 138, 139, 139, 146, 160, 162, 172, 172, 180, 188, 188, 188, 188, "…", 952, 952, 994, 1005, 1017, 1046]}}, "density_of_states": {"bin_width_cm-1": 100, "percent_of_modes": [6, 15, 14, 19, 14, 8, 0, 0, 7, 14, 3]}, "mean_frequency_cm-1": 450, "mean_frequency_by_element_cm-1": {"Al": 394, "Se": 359, "O": 482}, "debye_temperature_of_the_mean_frequency_K": 864, "widest_gap_cm-1": 295, "branch_groups": [{"branches": 78, "range_cm-1": [0, 570], "kinetic_energy_percent": {"O": 66, "Se": 19, "Al": 15}}, {"branches": 20, "range_cm-1": [865, 961], "kinetic_energy_percent": {"O": 87, "Se": 13}}, {"branches": 2, "range_cm-1": [989, 1011], "kinetic_energy_percent": {"O": 83, "Se": 17}}, {"branches": 2, "range_cm-1": [1017, 1046], "kinetic_energy_percent": {"O": 85, "Se": 15}}], "zero_point_energy_meV_per_atom": 83.7, "vibrational_free_energy_meV_per_atom": {"50 K": 84, "100 K": 82, "200 K": 75, "298 K": 61, "600 K": -15, "1000 K": -169}, "vibrational_entropy_J_per_K_mol_atoms": {"50 K": 1.0, "100 K": 4.0, "200 K": 10.8, "298 K": 16.8, "600 K": 30.7, "1000 K": 42.4}, "isochoric_heat_capacity_J_per_K_mol_atoms": {"50 K": 2.3, "100 K": 6.6, "200 K": 13.2, "298 K": 17.0, "600 K": 22.0, "1000 K": 23.8}, "isochoric_specific_heat_at_298_K_J_per_g_K": 0.6, "mean_on_site_force_constant_N_per_m": {"Al": 280, "Se": 1001, "O": 308}, "rms_displacement_along_one_axis_at_298_K_Å": {"Al": 0.073, "Se": 0.069, "O": 0.104}, "rms_displacement_along_one_axis_at_0_K_Å": {"Al": 0.045, "Se": 0.034, "O": 0.061}, "rms_displacement_by_axis_at_298_K_Å": {"Al": {"c": 0.075, "perpendicular to c": 0.073}, "Se": {"c": 0.073, "perpendicular to c": 0.067}, "O": {"c": 0.108, "perpendicular to c": 0.101}}}, "structure": {"cell": {"a": 8.309, "c": 22.288}, "sites": [["Al", "6c", 0, 0, 0.1422], ["Al", "6c", 0, 0, 0.3514], ["Se", "18f", 0.0024, 0.2871, 0.7489], ["O", "18f", 0.0151, 0.8164, 0.1872], ["O", "18f", 0.0343, 0.1914, 0.0886], ["O", "18f", 0.0895, 0.2149, 0.3998], ["O", "18f", 0.0928, 0.2156, 0.6969]], "relaxed_in": "r²SCAN", "starting_structure": "a calculated one from the Materials Project"}, "ground_state": {"method": "r²SCAN", "program": "dft", "energy_above_hull_meV_per_atom": 0, "magnetic_order": "none"}, "notes_on_the_results": {"notes": ["The zone's boundary is listed only where a wave doubles the cell. The softest mode there has 59% of its kinetic energy on O and 34% on Se. O moves furthest.", "The remaining notes are on the crystal's structure and ground state.", "Learned potentials relaxed some other structures of this formula and put them higher, and DFT didn't calculate them, so one may still be lower."]}, "run_times": {"this_property": ["r²SCAN single point (34 atoms, 32 k-points): 23 s on 4 vCPUs (AMD EPYC).", "r²SCAN single point, 153 runs: from 10 s (34 atoms, 32 k-points) to 77 s (68 atoms, 16 k-points) on 16 vCPUs, summing to 72 min.", "r²SCAN DFPT permittivity and Born charges with their ground state (34 atoms, 25 k-points, further k-points of its own for the field's response): 84 s on 4 vCPUs (Intel Xeon Platinum 8375C).", "phonopy, phonon spectrum and thermal properties from given force constants (34 atoms): 16 s on 4 vCPUs (AMD EPYC).", "phonopy, phonon density of states from given force constants (34 atoms): 7 s on 4 vCPUs (AMD EPYC).", "phonopy, phonon dispersion from given force constants (34 atoms): 2 s on 4 vCPUs (AMD EPYC).", "Together these used 19 vCPU-hours."]}}